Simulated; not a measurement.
{"formula": "LiBO2", "space_group": "I-42d", "property": "point defect", "of": {"defect": "C on O's site"}, "method": {"name": "HSE06 supercell at one k-point, with the atoms held where r²SCAN left them after a search in PBEsol, and corrected for its size", "program": "VASP 6.6.1, with our DFT code for the band gap and the permittivities, and pydefect 0.10.1 for the correction"}, "notes": ["Charges from +4 to −2 were calculated, in a supercell of 128 atoms whose images lie 10.6 Å apart. There, at one mean-value k-point, away from Γ, VASP relaxed 22 defect structures with PBEsol, and then, with r²SCAN, the best at each charge that the defect held. A relaxation stops, often at its first step in the second functional, once it is predicted to gain under 4 meV more in the first or 8 meV in the second, and that gain is counted. One that runs out of steps may have up to 50 meV left. The size correction (after Kumagai and Oba) uses a static permittivity of 6.5 to 9.9 by axis.", "The remaining notes are on the crystal's structure and ground state.", "The measured crystal that matches it was made under high pressure, and may be only metastable at normal pressure.", "The gap in r²SCAN is typically 20 to 30% too narrow, by our tests."], "caution": "Some of these results are doubtful; see the notes after them.", "structure": {"cell": {"a": 4.177, "c": 6.535}, "sites": [["Li", "4a", 0, 0, 0], ["B", "4b", 0, 0, 0.5], ["O", "8d", 0.3412, 0.25, 0.125]], "relaxed_in": "r²SCAN", "starting_structure": "a measured one from the Crystallography Open Database"}, "values": {"host_band_gap_eV": 9.21, "stable_charges": null, "transition_levels": [{"charges": "+4/+2", "above_valence_band_eV": 1.41, "below_conduction_band_eV": 7.81}, {"charges": "+2/+1", "above_valence_band_eV": 2.43, "below_conduction_band_eV": 6.78}, {"charges": "+1/-1", "above_valence_band_eV": null, "below_conduction_band_eV": null}, {"charges": "-1/-2", "above_valence_band_eV": 6.22, "below_conduction_band_eV": 2.99}]}, "ground_state": {"method": "r²SCAN", "program": "our DFT code", "energy_above_hull_meV_per_atom": 0, "magnetic_order": "none"}, "notes_on_the_results": {"notes": ["VASP then ran HSE06 on seven of the defect's structures and on the perfect cell, with the atoms held. Those are the states that were stable in r²SCAN or might become so, and the hybrid hasn't tested any other charge. The valence-band top is the perfect cell's highest level, moved by r²SCAN's step from its k-point to the true top, and the gap of 9.2 eV is HSE06's by our DFT code.", "The study in r²SCAN has these doubts. The closed shell at a charge of 0 came out unstable beside a stable open one, from whose structure it wasn't started. So a lower form or spin of it may have been missed, and its energy and levels aren't settled. That charge may be the lowest in mid-gap, so the energy there isn't settled. The hybrid ran only on its structures, so a level beside a charge of 0 isn't settled here either.", "As the Fermi level rises through the gap, the defect's charge seems to go from +4 to +2, then +1, then −1, then −2. (+4/+2) lies 1.41 eV above the valence-band top and 7.81 eV below the conduction-band bottom. It takes more than one electron at once (negative U), and there the charge +3 lies 0.25 eV higher. (+2/+1) lies 2.43 eV above the valence-band top and 6.78 eV below the conduction-band bottom. (+1/−1) isn't settled, and came out 3.94 eV above the valence-band top and 5.27 eV below the conduction-band bottom. It takes more than one electron at once (negative U), and there the charge 0 lies 0.13 eV higher. (−1/−2) lies 6.22 eV above the valence-band top and 2.99 eV below the conduction-band bottom.", "Counting from the valence-band top, the study from r²SCAN's energies, in the same gap, has (+4/+2) at 1.43 eV; (+2/+1) at 2.39 eV; (+1/−1) at 3.93 eV; (−1/−2) at 6.29 eV. Not all of that study's levels are settled.", "At a charge of −2, it has 2 B at 1.48 Å and 2 Li at 1.95 Å, where O had 2 B at 1.48 Å and 2 Li at 1.95 Å. At a charge of −1, with one unpaired electron and 64% of the atoms' spin on one C, it has 2 B at 1.53 Å and 2 Li at 1.99 Å, where O had 2 B at 1.48 Å and 2 Li at 1.95 Å. At a charge of +1, with one unpaired electron and 65% of the atoms' spin on one C, it has 1 O at 1.47 Å and 2 B at 1.54 to 1.58 Å, where O had 2 B at 1.48 Å and 2 Li at 1.95 Å (of which 2 Li are now 2.15 to 2.20 Å away), and lies 0.3 Å off the site. At a charge of +2, it has 1 O at 1.32 Å and 2 B at 1.55 to 1.62 Å, where O had 2 B at 1.48 Å and 2 Li at 1.95 Å (of which 2 Li are now 2.39 to 2.43 Å away), and lies 0.4 Å off the site, and one O atom has moved 0.7 Å towards the defect's site. At a charge of +4, it has 2 O at 1.24 to 1.33 Å and 1 B at 1.55 Å, where O had 2 B at 1.48 Å and 2 Li at 1.95 Å (of which 2 Li are now 2.77 to 3.51 Å away and 1 B is now 2.37 Å away), and lies 1.4 Å off the site, and one O atom has moved 0.8 Å towards the defect's site.", "At a charge of +2, HSE06 leaves a force of 0.8 eV/Å, net of any in the perfect cell, on an atom, so that state might gain up to some tenths of an eV by relaxing.", "No charge more positive than +4 was calculated, though it may reach one, so a level may be missing. Only the nearest neighbours are listed, so longer bonds may be left out.", "HSE06 often makes so wide a gap too narrow, by a few tenths of an eV or, in the widest, by over 2 eV, so levels may lie further from one edge or both than is given, and one just inside the true gap may be missed."], "on_the_method": {"known_error": "Only two deep acceptors' levels were checked, which were 0.06 and 0.13 eV deeper than measured."}}, "run_times": {"this_property": ["Our DFT code, r²SCAN single point (8 atoms, 144 k-points): 5 s on 4 vCPUs (AMD EPYC).", "Our DFT code, HSE06 single point with band energies (8 atoms, 5×5×5 k-mesh, bands at 3 k-points): 12 s on 16 vCPUs (AMD EPYC).", "Our DFT code, r²SCAN single point with band energies (8 atoms, 7×7×7 k-mesh, bands at 4 k-points): 5 s on 4 vCPUs (AMD EPYC).", "Our DFT code, r²SCAN DFPT Γ-point phonons, permittivity and Born charges with their ground state (8 atoms, 144 k-points, further k-points of its own for the field's response): 16 s on 4 vCPUs (AMD EPYC).", "pydefect, finite-size charge corrections, 31 runs: 2 to 3 s each on 4 vCPUs (AMD EPYC), summing to 68 s.", "Its runs, timed or not, include those on the perfect crystal, and the semilocal search for the defect's structures."]}}